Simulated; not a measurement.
{"formula": "MgTiSn4", "space_group": "I4/mcm", "property": "Mössbauer parameters", "of": {"nucleus": "119Sn"}, "method": {"name": "r²SCAN", "program": "dft", "known_error": "In our tests its isomer shifts missed 27 measured ones by 0.12 mm/s on average, and its splittings were typically a quarter off, and too large for tin(II)."}, "notes": ["The parameters are for atoms at rest. Velocities are for the γ ray of 23.87 keV. The splitting has the sign of eQVzz, for the excited level's tabulated quadrupole moment Q of −132 mb (Stone, IAEA, INDC(NDS)-0833, 2021).", "The hyperfine field rests on the calculated magnetic order, leaves out its orbital and dipolar parts, and isn't given as a value. At Sb in Pd₂MnSb it was 15% too large (Phys. Rev. C 13, OSTI 7362589).", "The isomer shift is against CaSnO₃ or SnO₂, from the density at the nucleus by a straight line that is fitted to the measured shifts of 27 sites. How well it ranks similar crystals hasn't been tested.", "Spin–orbit coupling is left out, which can move the gradients at and beside Sn. In our tests it moved some heavy elements' by next to nothing, and Bi's in Bi₂Se₃ by over half.", "The gradients are those of the magnetic state, whose order, uneven filling of the orbitals or slight distortion can give a site a gradient or an asymmetry that the structure's symmetry forbids.", "The remaining notes are on the crystal's structure and ground state.", "r²SCAN puts grey tin, the reference for Sn, about 0.1 eV per atom too far below white tin, the metal (against the real difference in Mehl et al., arXiv:2010.07168). So a metal's formation energy can be about 0.1 eV too high for each Sn atom, as our fit to measured intermetallics also finds, with a wide scatter. That changes its energy above the hull only where elemental Sn is a competing phase.", "r²SCAN can give a metal moments that are too large, or that the real one lacks, and can choose the wrong order."], "structure": {"cell": {"a": 6.998, "c": 11.71}, "sites": [["Mg", "4c", 0, 0, 0], ["Ti", "4a", 0, 0, 0.25], ["Sn", "16l", 0.1569, 0.6569, 0.1413]], "relaxed_in": "r²SCAN", "starting_structure": "a calculated one from the Alexandria database"}, "values": {"sites": {"Sn": {"isomer_shift_mm_per_s": 2.33, "quadrupole_splitting_mm_per_s": 1.86, "Vzz_1e21_V_per_m2": -22.0, "asymmetry": 0.36, "Vzz_axis": "at right angles to c", "contact_hyperfine_field_T": null}}}, "ground_state": {"method": "r²SCAN", "program": "dft", "energy_above_hull_meV_per_atom": 131, "magnetic_order": "antiferromagnetic"}, "notes_on_the_results": {"notes": ["At Sn the calculation gives a contact hyperfine field of size 12.8 T.", "By Löwdin's projections, Sn's valence shell holds 1.59 s and 2.77 p electrons, of which the p orbital along the axis of Vzz holds 1.14 electrons, and the two across it 0.82 each on average. These counts move charge from anions to cations, so they compare only between sites with like neighbours, and to about 0.03 electron. In our tests such counts followed large changes of a gradient, but not always those of about 10%. In a few test crystals an s electron was worth about +3.6 mm/s of shift, and a p electron −0.4."]}, "run_times": {"this_property": ["r²SCAN single point with electric field gradients, 2 runs (24 atoms, spin-polarised): 43 s (150 k-points) and 2.4 min (384 k-points) on 16 vCPUs (Intel Xeon).", "r²SCAN single point (24 atoms, 150 k-points, spin-polarised): 72 s on 16 vCPUs (Intel Xeon).", "Together these used 69 vCPU-minutes."]}}